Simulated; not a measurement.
{"material": "MgB₂ on Si(001)", "family": "metallic compounds on silicon and germanium", "design": {"semiconductor": "Si", "face": "(001)", "contact": "MgB2"}, "name": "MgB₂ on Si(001)", "semiconductor": "Si", "semiconductor_face": "(001)", "contact": "MgB2", "contact_structure": "relaxed from COD 1000026", "contact_space_group": "P6/mmm", "spin": "none, so any magnetic order is left out", "terminating_element": null, "segregated_element": null, "method": "Periodic cells of alternating semiconductor and contact, each with two interfaces and its own orientation of the contact, which takes the strain. The learned potential PET-MAD chose each cell's endings and arrangement. Our DFT code then relaxed all but the semiconductor's middle in r²SCAN (PAW, 480 eV). A barrier joins r²SCAN's Fermi level to the bulk's HSE06 band edges through the electrostatic potential in that middle, with spin–orbit coupling in the valence edge. It and the interface energy are means of the cell's two interfaces. The interface energy is against the bulk semiconductor and the strained contact, whose strain energy is the learned potential's, at the chemical potentials given, which are in the middle of any range that is left free, and against the pure element for any added atoms. That with no reservoir has each cell at the potentials that favour it least, of those that the two crystals allow. A relaxation has settled once its forces are under 0.12 eV/Å and the next step promises under 0.03 eV, or once they are under 0.35 eV/Å and two steps have gained under 0.03 eV.", "check_against_measurements": {"summary": "This method failed its comparison with measurements on such contacts. Against published barriers of 12 compound contacts on Si and Ge, half of them sputtered nitrides and most with one reading, it was 0.30 eV off (root mean square). The difference between two contacts was 0.36 eV off, which is worse than the 0.26 eV of predicting none, and had the right sign in only 7 of 18 pairs that differ by 0.2 eV or more. Three of the nitrides, including the worst miss, had an amorphous layer at the interface, which the calculation lacks, but it fails without them too. SiGe and interface energies are unchecked. So these values are this method's, and aren't known to be a real contact's.", "properties": {}}, "notes": ["with one cell, the barrier is that of the arrangement found, and another search could give a different one", "every interface is clean and at 0 K; the search lets the outer 3 to 4 Å of each crystal mix, which for a reactive metal can take up most or all of the contact, as that may be only 11 Å thick", "the search is short and can miss the lowest arrangement, and the barriers have no image lowering or band bending", "the k-mesh is shifted to leave out the zone's centre, so states at a band's very edge aren't sampled; a negative barrier means that the Fermi level lies in the band, and its size is rough", "VASP supplied the band edges' small steps from the k-mesh to the true extrema, and the spin–orbit shift"], "electron_barrier_eV": 0.47, "hole_barrier_eV": 0.65, "hse06_band_gap_eV": 1.12, "interface_energy_J_per_m2": 0.9, "interface_energy_with_no_reservoir_J_per_m2": 1.17, "values_are": "means over the cells", "cells_without_a_result": 0, "barrier_standard_error_eV": 0.14, "barrier_standard_error_is": "from the 0.14 eV by which such a contact's cells usually scatter", "chemical_potentials_against_the_elements_eV": {"Si": 0.0, "Mg": -0.27, "B": -0.14}, "cells": [{"contact_face": "(0001)", "contact_strains_percent": [2.3, -1.5], "area_angstrom2": 74.0, "formula": "B72Mg45Si80", "electron_barrier_eV": 0.47, "hole_barrier_eV": 0.65, "interface_energy_J_per_m2": 0.9, "k_mesh": [6, 2, 1], "largest_force_eV_per_angstrom": 0.056, "relaxation_settled": true, "thickest_mixed_layer_angstrom": 0.0, "contact_atoms": 117, "contact_atoms_over_3.6_angstrom_from_the_semiconductors": 99, "structure_from_the_learned_potential": {"lattice_angstrom": [[3.846, 3.846, 0.0], [-11.539, 7.693, 0.0], [0.444, -2.383, 38.375]], "species": ["B", "B", "B", "B", "B", "B", "B", "B", "B", "B", "B", "B", "B", "B", "B", "B", "B", "B", "Mg", "Mg", "Mg", "Mg", "Mg", "Mg", "Mg", "Mg", "Mg", "Si", "Si", "Si", "Si", "Si", "Si", "Si", "Si", "Si", "Si", "Si", "Si", "Si", "Si", "Si", "Si", "Si", "Si", "Si", "Si", "Si", "Si", "Si", "Si", "Si", "Si", "Si", "Si", "Si", "Si", "Si", "Si", "Si", "Si", "Si", "Si", "Si", "Si", "Si", "Si", "Si", "Si", "Si", "Si", "Si", "Si", "Si", "Si", "Si", "Si", "Si", "Si", "Si", "Si", "Si", "Si", "Si", "Si", "Si", "Si", "Si", "Si", "Si", "Si", "Si", "Si", "Si", "Si", "Si", "Si", "Si", "Si", "Si", "Si", "Si", "Si", "Si", "Si", "Si", "Si", "Mg", "Mg", "Mg", "Mg", "Mg", "Mg", "Mg", "Mg", "Mg", "B", "B", "B", "B", "B", "B", "B", "B", "B", "B", "B", "B", "B", "B", "B", "B", "B", "B", "Mg", "Mg", "Mg", "Mg", "Mg", "Mg", "Mg", "Mg", "Mg", "B", "B", "B", "B", "B", "B", "B", "B", "B", "B", "B", "B", "B", "B", "B", "B", "B", "B", "Mg", "Mg", "Mg", "Mg", "Mg", "Mg", "Mg", "Mg", "Mg", "B", "B", "B", "B", "B", "B", "B", "B", "B", "B", "B", "B", "B", "B", "B", "B", "B", "B", "Mg", "Mg", "Mg", "Mg", "Mg", "Mg", "Mg", "Mg", "Mg"], "cartesian_positions_angstrom": [[-3.723, 8.813, -14.032], [-7.994, 6.664, -14.03], [-0.304, 1.55, -14.014], [0.128, 6.233, -14.015], [-7.148, 9.643, -14.019], [-4.564, 5.834, -14.009], [-2.864, 5.4, -13.985], [-8.852, 10.073, -13.979], [-6.725, 7.953, -13.984], [-5.876, 4.534, -13.979], [-9.688, 7.093, -13.978], [-10.12, 8.806, -13.97], [-4.989, 7.53, -13.976], [-1.597, 6.667, -13.964], [-2.434, 3.676, -13.961], [2.252, 4.106, -13.958], [0.55, 4.54, -13.957], [-0.729, 3.244, -13.95], [-7.57, 11.372, -12.467], [-4.144, 4.096, -12.463], [-6.267, 6.238, -12.409], [-5.454, 9.245, -12.369], [0.959, 2.781, -12.33], [-1.144, 4.999, -12.32], [-2.006, 1.962, -12.276], [-8.36, 8.334, -12.222], [-3.344, 7.146, -12.208], [-7.696, 5.745, -10.301], [-3.842, 2.584, -10.167], [-0.003, 1.295, -10.168], [-7.686, 10.189, -10.134], [-3.837, 5.205, -10.124], [-1.918, 1.932, -8.885], [-5.804, 5.711, -8.884], [-5.731, 9.678, -8.88], [1.915, 1.922, -8.862], [-1.903, 5.777, -8.855], [-5.77, 7.694, -7.555], [1.849, 3.857, -7.501], [-1.84, 3.845, -7.492], [-9.55, 7.709, -7.46], [-1.984, 7.685, -7.459], [3.838, 3.851, -6.161], [-3.887, 7.692, -6.115], [-7.65, 7.694, -6.114], [0.006, 3.846, -6.078], [-3.836, 3.842, -6.159], [0.0, 1.923, -4.76], [-7.693, 5.77, -4.76], [-7.693, 9.616, -4.76], [0.0, 5.77, -4.76], [-3.846, 5.77, -4.76], [-5.77, 9.616, -3.4], [-1.923, 5.77, -3.4], [-5.77, 5.77, -3.4], [1.923, 1.923, -3.4], [-1.923, 1.923, -3.4], [-9.616, 7.693, -2.04], [-1.923, 7.693, -2.04], [-5.77, 7.693, -2.04], [1.923, 3.846, -2.04], [-1.923, 3.846, -2.04], [-3.846, 7.693, -0.68], [0.0, 3.846, -0.68], [-3.846, 3.846, -0.68], [-7.693, 7.693, -0.68], [3.846, 3.846, -0.68], [-7.693, 5.77, 0.68], [0.0, 5.77, 0.68], [-3.846, 5.77, 0.68], [-7.693, 9.616, 0.68], [0.0, 1.923, 0.68], [-1.923, 5.77, 2.04], [1.923, 1.923, 2.04], [-1.923, 1.923, 2.04], [-5.77, 5.77, 2.04], [-5.77, 9.616, 2.04], [-1.923, 7.693, 3.4], [1.923, 3.846, 3.4], [-1.923, 3.846, 3.4], [-5.77, 7.693, 3.4], [-9.616, 7.693, 3.4], [0.0, 3.846, 4.76], [-7.693, 7.693, 4.76], [3.846, 3.846, 4.76], [-3.846, 3.846, 4.76], [-3.846, 7.693, 4.76], [-0.01, 5.774, 6.161], [-7.739, 9.614, 6.116], [0.039, 1.924, 6.115], [-3.846, 5.769, 6.078], [-7.685, 5.765, 6.16], [-1.862, 1.934, 7.461], [-5.836, 9.601, 7.458], [-5.691, 5.761, 7.494], [-2.002, 5.775, 7.498], [1.917, 1.919, 7.554], [-5.756, 7.694, 8.856], [-1.938, 3.841, 8.862], [1.958, 3.903, 8.88], [-9.656, 7.628, 8.882], [-1.923, 7.693, 8.884], [-7.692, 7.118, 10.124], [0.001, 4.416, 10.131], [-3.846, 8.341, 10.165], [-3.855, 3.204, 10.167], [-7.702, 11.512, 10.301], [-7.178, 9.05, 12.208], [-0.651, 2.543, 12.22], [-1.992, 7.712, 12.276], [-4.972, 6.903, 12.322], [-2.871, 4.682, 12.324], [2.256, 3.454, 12.376], [-10.099, 8.141, 12.404], [-7.977, 6.001, 12.462], [0.14, 5.581, 12.466], [-4.558, 5.147, 13.946], [-3.28, 6.442, 13.95], [-1.578, 6.008, 13.954], [-6.263, 5.579, 13.954], [-5.429, 8.57, 13.96], [-8.82, 9.431, 13.976], [-2.41, 3.016, 13.965], [1.868, 5.149, 13.976], [-5.861, 10.284, 13.975], [0.984, 2.162, 13.982], [-1.144, 4.281, 13.975], [-6.694, 7.304, 13.976], [-8.396, 7.737, 14.004], [0.561, 3.851, 14.014], [-3.703, 8.136, 14.008], [-4.134, 3.452, 14.009], [-0.285, 0.874, 14.028], [-7.554, 10.715, 14.029], [-10.115, 8.147, 15.749], [-7.126, 9.002, 15.745], [-0.716, 2.589, 15.746], [2.274, 3.444, 15.751], [-2.852, 4.725, 15.73], [0.139, 5.581, 15.735], [-4.99, 6.865, 15.729], [-1.998, 7.719, 15.734], [-7.98, 6.009, 15.732], [-8.406, 7.717, 17.454], [-5.414, 8.572, 17.448], [0.996, 2.161, 17.459], [-7.551, 10.708, 17.461], [-1.142, 4.298, 17.449], [1.851, 5.154, 17.456], [-3.278, 6.434, 17.439], [-4.132, 3.443, 17.446], [-6.268, 5.58, 17.441], [-5.844, 10.278, 17.453], [-6.697, 7.287, 17.447], [-0.288, 0.877, 17.462], [-8.836, 9.424, 17.458], [-2.425, 3.013, 17.45], [0.566, 3.868, 17.457], [-4.562, 5.15, 17.439], [-1.571, 6.004, 17.442], [-3.707, 8.142, 17.446], [-10.116, 8.144, 19.198], [-7.125, 8.997, 19.194], [-0.717, 2.585, 19.197], [2.276, 3.441, 19.198], [-2.851, 4.725, 19.185], [0.139, 5.578, 19.191], [-4.99, 6.858, 19.183], [-1.996, 7.715, 19.184], [-7.982, 6.006, 19.187], [-8.406, 7.712, 20.925], [-5.413, 8.568, 20.919], [0.997, 2.157, 20.932], [-7.551, 10.704, 20.927], [-1.14, 4.294, 20.922], [1.852, 5.149, 20.929], [-3.276, 6.43, 20.911], [-4.131, 3.439, 20.917], [-6.268, 5.576, 20.913], [-5.843, 10.274, 20.924], [-6.698, 7.282, 20.917], [-0.287, 0.872, 20.932], [-8.836, 9.419, 20.932], [-2.423, 3.009, 20.923], [0.568, 3.864, 20.924], [-4.561, 5.146, 20.914], [-1.569, 6.0, 20.918], [-3.706, 8.138, 20.911], [-10.117, 8.136, 22.649], [-7.126, 8.992, 22.645], [-0.715, 2.583, 22.648], [2.277, 3.437, 22.644], [-2.851, 4.72, 22.633], [0.141, 5.574, 22.645], [-4.99, 6.855, 22.629], [-1.994, 7.711, 22.631], [-7.98, 6.0, 22.633]]}, "structure_relaxed_in_r2scan": {"lattice_angstrom": [[3.846, 3.846, 0.0], [-11.539, 7.693, 0.0], [0.453, -2.393, 38.473]], "species": ["B", "B", "B", "B", "B", "B", "B", "B", "B", "B", "B", "B", "B", "B", "B", "B", "B", "B", "Mg", "Mg", "Mg", "Mg", "Mg", "Mg", "Mg", "Mg", "Mg", "Si", "Si", "Si", "Si", "Si", "Si", "Si", "Si", "Si", "Si", "Si", "Si", "Si", "Si", "Si", "Si", "Si", "Si", "Si", "Si", "Si", "Si", "Si", "Si", "Si", "Si", "Si", "Si", "Si", "Si", "Si", "Si", "Si", "Si", "Si", "Si", "Si", "Si", "Si", "Si", "Si", "Si", "Si", "Si", "Si", "Si", "Si", "Si", "Si", "Si", "Si", "Si", "Si", "Si", "Si", "Si", "Si", "Si", "Si", "Si", "Si", "Si", "Si", "Si", "Si", "Si", "Si", "Si", "Si", "Si", "Si", "Si", "Si", "Si", "Si", "Si", "Si", "Si", "Si", "Si", "Mg", "Mg", "Mg", "Mg", "Mg", "Mg", "Mg", "Mg", "Mg", "B", "B", "B", "B", "B", "B", "B", "B", "B", "B", "B", "B", "B", "B", "B", "B", "B", "B", "Mg", "Mg", "Mg", "Mg", "Mg", "Mg", "Mg", "Mg", "Mg", "B", "B", "B", "B", "B", "B", "B", "B", "B", "B", "B", "B", "B", "B", "B", "B", "B", "B", "Mg", "Mg", "Mg", "Mg", "Mg", "Mg", "Mg", "Mg", "Mg", "B", "B", "B", "B", "B", "B", "B", "B", "B", "B", "B", "B", "B", "B", "B", "B", "B", "B", "Mg", "Mg", "Mg", "Mg", "Mg", "Mg", "Mg", "Mg", "Mg"], "cartesian_positions_angstrom": [[-3.748, 8.814, -14.037], [-7.983, 6.701, -14.041], [-0.33, 1.552, -14.021], [0.139, 6.266, -14.018], [-7.13, 9.685, -14.04], [-4.598, 5.83, -14.018], [-2.86, 5.43, -13.995], [-8.872, 10.083, -14.0], [-6.745, 7.96, -14.006], [-5.861, 4.57, -13.992], [-9.718, 7.097, -14.004], [-10.112, 8.838, -13.992], [-4.984, 7.56, -13.995], [-1.623, 6.675, -13.974], [-2.46, 3.679, -13.973], [2.266, 4.14, -13.972], [0.526, 4.542, -13.967], [-0.72, 3.279, -13.961], [-7.574, 11.382, -12.462], [-4.146, 4.125, -12.451], [-6.306, 6.258, -12.404], [-5.435, 9.272, -12.38], [0.941, 2.77, -12.341], [-1.138, 5.042, -12.325], [-2.02, 1.977, -12.302], [-8.357, 8.396, -12.278], [-3.372, 7.129, -12.232], [-7.692, 5.654, -10.26], [-3.843, 2.58, -10.131], [-0.007, 1.299, -10.135], [-7.695, 10.184, -10.117], [-3.826, 5.201, -10.094], [-1.925, 1.924, -8.855], [-5.798, 5.7, -8.866], [-5.739, 9.663, -8.873], [1.914, 1.916, -8.843], [-1.901, 5.776, -8.829], [-5.777, 7.685, -7.549], [1.847, 3.847, -7.486], [-1.841, 3.843, -7.48], [-9.552, 7.699, -7.461], [-1.978, 7.68, -7.444], [3.842, 3.85, -6.163], [-3.891, 7.692, -6.114], [-7.654, 7.691, -6.111], [0.004, 3.846, -6.069], [-3.834, 3.841, -6.154], [0.0, 1.923, -4.76], [-7.693, 5.77, -4.76], [-7.693, 9.616, -4.76], [0.0, 5.77, -4.76], [-3.846, 5.77, -4.76], [-5.77, 9.616, -3.4], [-1.923, 5.77, -3.4], [-5.77, 5.77, -3.4], [1.923, 1.923, -3.4], [-1.923, 1.923, -3.4], [-9.616, 7.693, -2.04], [-1.923, 7.693, -2.04], [-5.77, 7.693, -2.04], [1.923, 3.846, -2.04], [-1.923, 3.846, -2.04], [-3.846, 7.693, -0.68], [0.0, 3.846, -0.68], [-3.846, 3.846, -0.68], [-7.693, 7.693, -0.68], [3.846, 3.846, -0.68], [-7.693, 5.77, 0.68], [0.0, 5.77, 0.68], [-3.846, 5.77, 0.68], [-7.693, 9.616, 0.68], [0.0, 1.923, 0.68], [-1.923, 5.77, 2.04], [1.923, 1.923, 2.04], [-1.923, 1.923, 2.04], [-5.77, 5.77, 2.04], [-5.77, 9.616, 2.04], [-1.923, 7.693, 3.4], [1.923, 3.846, 3.4], [-1.923, 3.846, 3.4], [-5.77, 7.693, 3.4], [-9.616, 7.693, 3.4], [0.0, 3.846, 4.76], [-7.693, 7.693, 4.76], [3.846, 3.846, 4.76], [-3.846, 3.846, 4.76], [-3.846, 7.693, 4.76], [-0.008, 5.773, 6.155], [-7.739, 9.616, 6.107], [0.04, 1.921, 6.105], [-3.846, 5.769, 6.063], [-7.684, 5.765, 6.152], [-1.862, 1.932, 7.445], [-5.83, 9.604, 7.438], [-5.689, 5.764, 7.471], [-2.004, 5.77, 7.474], [1.917, 1.919, 7.539], [-5.752, 7.697, 8.817], [-1.938, 3.838, 8.827], [1.951, 3.899, 8.854], [-9.648, 7.629, 8.854], [-1.927, 7.692, 8.842], [-7.68, 7.126, 10.079], [-0.007, 4.412, 10.091], [-3.845, 8.343, 10.113], [-3.857, 3.21, 10.116], [-7.698, 11.484, 10.243], [-7.193, 9.021, 12.212], [-0.638, 2.585, 12.236], [-1.994, 7.717, 12.272], [-4.96, 6.932, 12.298], [-2.88, 4.661, 12.312], [2.282, 3.464, 12.356], [-10.123, 8.144, 12.379], [-7.97, 6.015, 12.427], [0.14, 5.58, 12.436], [-4.542, 5.166, 13.933], [-3.295, 6.43, 13.936], [-1.557, 6.028, 13.944], [-6.282, 5.568, 13.943], [-5.444, 8.562, 13.947], [-8.806, 9.446, 13.967], [-2.394, 3.032, 13.959], [1.848, 5.138, 13.97], [-5.837, 10.304, 13.965], [0.973, 2.155, 13.977], [-1.154, 4.277, 13.97], [-6.681, 7.318, 13.967], [-8.42, 7.718, 13.994], [0.585, 3.879, 14.006], [-3.684, 8.154, 13.989], [-4.152, 3.441, 13.991], [-0.267, 0.895, 14.012], [-7.57, 10.702, 14.008], [-10.118, 8.146, 15.759], [-7.129, 9.002, 15.748], [-0.707, 2.591, 15.755], [2.282, 3.446, 15.761], [-2.852, 4.722, 15.736], [0.143, 5.582, 15.752], [-4.985, 6.869, 15.731], [-1.996, 7.72, 15.739], [-7.979, 6.012, 15.744], [-8.424, 7.71, 17.471], [-5.431, 8.564, 17.464], [0.979, 2.152, 17.482], [-7.568, 10.7, 17.48], [-1.158, 4.291, 17.469], [1.834, 5.145, 17.478], [-3.294, 6.427, 17.453], [-4.148, 3.438, 17.462], [-6.284, 5.573, 17.456], [-5.825, 10.29, 17.471], [-6.678, 7.298, 17.461], [-0.268, 0.89, 17.482], [-8.815, 9.437, 17.481], [-2.406, 3.026, 17.469], [0.587, 3.88, 17.477], [-4.542, 5.163, 17.454], [-1.552, 6.017, 17.459], [-3.689, 8.152, 17.457], [-10.116, 8.148, 19.229], [-7.122, 9.0, 19.224], [-0.713, 2.586, 19.23], [2.279, 3.442, 19.232], [-2.849, 4.728, 19.218], [0.142, 5.58, 19.224], [-4.985, 6.859, 19.213], [-1.994, 7.718, 19.213], [-7.979, 6.007, 19.216], [-8.423, 7.709, 20.978], [-5.429, 8.563, 20.968], [0.98, 2.151, 20.991], [-7.566, 10.701, 20.986], [-1.156, 4.288, 20.98], [1.837, 5.143, 20.987], [-3.292, 6.424, 20.964], [-4.148, 3.434, 20.972], [-6.285, 5.57, 20.96], [-5.824, 10.289, 20.976], [-6.677, 7.296, 20.968], [-0.269, 0.886, 20.991], [-8.817, 9.433, 20.988], [-2.404, 3.023, 20.981], [0.585, 3.876, 20.985], [-4.539, 5.162, 20.965], [-1.55, 6.015, 20.972], [-3.686, 8.154, 20.963], [-10.118, 8.138, 22.709], [-7.122, 8.996, 22.693], [-0.711, 2.593, 22.712], [2.279, 3.441, 22.705], [-2.854, 4.724, 22.696], [0.142, 5.58, 22.699], [-4.982, 6.86, 22.682], [-1.996, 7.715, 22.686], [-7.97, 6.006, 22.688]]}}], "notes_on_the_results": {"notes": ["the search could add or remove atoms at the chemical potentials given, as if from a reservoir, and the interface energy includes what that gained; had the two crystals been their only source, with pure elements left over, the same cells would give 1.17 J/m², or less if those elements reacted in turn"]}, "run_times": ["structure search with the learned potential PET-MAD, 7 runs (115 to 245 atoms): 532 to 1,505 s each on 16 vCPUs (AMD EPYC, Intel Xeon).", "r²SCAN relaxation in our DFT code (197 atoms): 246 s on 16 vCPUs (AMD EPYC).", "r²SCAN single point in our DFT code (197 atoms): 241 s on 16 vCPUs (AMD EPYC)."]}